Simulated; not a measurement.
{"material": "amorphous Si₅₅H₄₅ at 2.042 g/cm³", "nominal_atomic_percent": {"H": 45.0, "Si": 55.0}, "how_its_cells_were_made": "Learned potentials (NEPs) cooled 6 melts of about 147 atoms (starting temperature 1900 to 2100 K) at 4.2 to 270 K/ps, at the stated density. Of several coolings of each, the amorphous one of lowest energy was annealed by the learned potential PET-MAD. The amorphous ones were 6 from NEP89. VASP, in r²SCAN+rVV10 without spin, then relaxed each glass's atoms at 0 K. Springs hindered gas molecules from forming while it was hot. The density is an input. So fast a quench leaves far more dangling bonds than a real film has, and the composition may really crystallise or unmix.", "cell": "Number 5 of 6. One cell's values scatter about the glass's.", "atoms_in_the_cell": {"H": 66, "Si": 80}, "structure": {"method": "A learned potential's quench, last relaxed in r²SCAN+rVV10 by our DFT code.", "cubic_cell_side_angstrom": 12.345, "positions_angstrom": {"H": [[12.1, 2.78, 8.38], [3.75, 1.0, 8.94], [5.43, 6.2, 7.33], [1.08, 7.98, 9.74], [2.31, 12.07, 3.28], [9.04, 5.66, 4.96], [9.77, 3.85, 10.99], [8.87, 5.24, 9.75], [6.61, 5.36, 3.16], [3.73, 3.18, 12.26], [9.11, 8.9, 3.97], [4.6, 9.44, 10.28], [9.58, 11.64, 8.78], [8.19, 6.67, 3.16], [6.95, 1.68, 7.69], [6.78, 3.84, 8.88], [10.85, 1.34, 8.78], [1.39, 6.56, 8.28], [5.76, 3.27, 3.13], [6.39, 5.38, 10.52], [5.46, 0.11, 7.52], [7.95, 9.11, 10.33], [1.65, 11.94, 9.93], [5.91, 8.56, 0.22], [2.56, 11.28, 0.65], [2.24, 10.05, 10.16], [6.82, 11.23, 2.15], [9.9, 9.73, 10.06], [8.44, 1.15, 5.33], [1.58, 1.94, 3.4], [5.85, 6.31, 0.95], [7.18, 10.19, 4.11], [8.98, 0.35, 7.49], [4.79, 1.79, 1.65], [7.72, 8.9, 2.06], [6.03, 7.74, 10.33], [12.1, 5.0, 7.55], [11.78, 1.97, 4.68], [0.61, 0.8, 8.57], [8.58, 1.84, 9.42], [9.75, 9.39, 0.63], [0.35, 11.3, 12.3], [11.05, 7.94, 10.62], [11.66, 6.72, 8.87], [2.96, 9.6, 4.33], [4.62, 10.52, 1.19], [2.81, 1.22, 1.33], [11.72, 11.72, 9.9], [2.51, 6.37, 11.37], [6.44, 0.94, 3.23], [2.42, 8.87, 11.92], [12.34, 9.71, 10.97], [3.23, 9.56, 8.58], [6.72, 2.71, 5.19], [6.48, 11.92, 5.2], [7.43, 2.86, 3.19], [5.66, 10.18, 5.88], [8.2, 11.23, 6.52], [5.06, 2.47, 8.23], [4.69, 11.43, 3.5], [6.41, 8.0, 3.76], [8.11, 11.13, 10.54], [7.69, 10.34, 0.15], [8.66, 11.09, 4.28], [12.09, 11.7, 7.79], [10.37, 11.63, 12.32]], "Si": [[7.25, 11.22, 9.32], [9.88, 4.29, 1.77], [6.8, 7.52, 5.29], [11.29, 4.02, 8.31], [10.06, 0.61, 11.7], [9.83, 1.04, 2.56], [10.94, 7.65, 5.96], [8.66, 6.73, 12.24], [9.84, 11.26, 3.41], [10.48, 7.25, 8.15], [9.37, 3.45, 7.21], [1.04, 1.02, 7.18], [3.95, 1.4, 5.32], [12.18, 1.52, 12.02], [0.21, 6.86, 0.82], [5.8, 5.66, 4.38], [7.41, 4.5, 7.71], [1.29, 4.79, 1.05], [7.51, 7.71, 10.42], [3.65, 7.23, 10.86], [1.47, 4.1, 5.56], [11.57, 0.95, 5.75], [0.87, 11.92, 2.95], [8.34, 1.14, 0.76], [12.07, 1.38, 1.98], [7.28, 1.2, 9.05], [5.23, 3.2, 1.75], [0.38, 10.5, 1.21], [10.61, 9.75, 1.81], [2.64, 6.71, 7.48], [3.66, 6.22, 3.63], [8.88, 2.97, 3.38], [3.05, 0.27, 0.21], [3.58, 8.77, 7.39], [5.59, 0.3, 4.26], [7.06, 11.57, 0.69], [2.74, 12.02, 6.4], [6.11, 3.91, 5.85], [3.25, 4.34, 2.29], [4.91, 5.39, 10.31], [12.23, 6.64, 4.41], [4.19, 12.1, 8.24], [1.66, 8.62, 0.84], [2.06, 6.32, 5.27], [6.68, 9.38, 3.0], [12.06, 3.67, 2.3], [5.84, 1.85, 10.74], [11.24, 7.64, 2.57], [5.19, 12.24, 11.81], [2.63, 2.8, 4.0], [4.11, 3.34, 10.82], [9.63, 4.29, 5.1], [4.36, 3.1, 7.1], [2.39, 9.81, 5.7], [8.71, 4.42, 12.14], [5.86, 9.0, 6.79], [5.06, 10.83, 9.99], [6.98, 2.92, 0.12], [0.93, 9.44, 9.85], [8.43, 6.31, 8.78], [1.67, 0.82, 10.77], [9.27, 6.5, 2.17], [11.81, 4.38, 4.46], [2.09, 2.94, 9.85], [10.89, 6.78, 11.52], [3.48, 7.98, 2.14], [8.88, 8.56, 5.41], [11.16, 4.71, 10.52], [0.6, 3.67, 11.49], [9.39, 1.3, 6.46], [0.1, 9.48, 5.88], [4.52, 9.95, 2.55], [2.07, 3.06, 7.51], [4.4, 5.34, 8.04], [10.49, 0.14, 9.57], [11.77, 11.3, 4.64], [8.05, 10.01, 7.37], [4.96, 7.42, 0.44], [12.11, 10.23, 7.99], [10.03, 9.47, 8.6]]}}, "density": {"method": "It's an input.", "g_per_cm3": 2.04}, "pressure": {"method": "The static pressure at that density, in r²SCAN+rVV10 by our DFT code.", "known_error": "It was within 1.5 GPa of VASP's in 19 films. It depends on the quench, and isn't a prediction of a deposited film's stress.", "gpa": 6.3}, "thermal_conductivity": {"method": "Calculated by the harmonic theory of Allen and Feldman, in r²SCAN+rVV10 without spin, by our plane-wave PAW DFT code. That relaxed the cell's atoms again at its volume, to 0.003 eV/Å, and found its force constants by perturbation theory, at 500 eV and the k-point (¼, ¼, ¼). They were interpolated to 4×4×4 wavevectors. The long-ranged forces of the Born charges are left out in this cell, where the filled and empty levels at that k-point, which may be a defect's, lie within 0.5 eV, and the levels there are smeared by 0.05 eV. A mode's diffusivity sums its couplings to the others by the heat flux, and we gave that sum's delta function a Gaussian's standard deviation of 1.1 meV, which is four spacings of the lower half of the modes. The modes have Bose–Einstein statistics, and the structure is frozen at every temperature. Anharmonicity, the long free paths of sound waves, any electrons' heat and a film's interfaces are left out.", "known_error": "It failed its check, and can read far too low. For 17 films of silicon nitride, silicon and carbon at room temperature, it gave a median 0.7 of the measured value, and 0.4 to 1.0 for eight in ten. It told them apart no better than one constant does. Hydrogenated silicon came out at a third of the measured value, and a bulk diamond-like carbon at under a tenth. Three carbon films read 0.8 to 1.5 at room temperature, and 0.4 to 0.9 at 100 K.", "at_300_k_w_per_m_k": 0.544, "along_x_y_and_z_at_300_k_w_per_m_k": [0.577, 0.542, 0.513], "by_temperature_w_per_m_k": {"100 K": 0.334, "150 K": 0.418, "200 K": 0.475, "250 K": 0.515, "300 K": 0.544, "400 K": 0.579, "500 K": 0.598, "600 K": 0.61}}, "run_times": ["r²SCAN+rVV10 relaxation, perturbation theory and Allen–Feldman sums in our DFT code (146 atoms): 1,845 s on 16 vCPUs (AMD EPYC)."]}